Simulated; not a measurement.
{"series": "Ions by the loss of F from MFCl3, in the gas", "what_changes": "the central atom, M", "about": "These values are gathered from the members' own records, and the series may have further members that aren't given here. A pair of members is compared in the methods that have both. The methods disagree on it if two put it in opposite orders, each by more than any stated margin, and it's otherwise too close to tell if one is within that margin. Signs are counted likewise. A percentage is null where the mean size is within the margin. Agreement between methods doesn't show that they're right.", "quantities": [{"quantity": "the threshold at 0 K of dissociative attachment, with the electron on what is lost, in eV", "methods_and_checks": ["A threshold is the least energy that an electron has to bring for the parts at rest, with no barrier or resonance calculated, and a negative one means that the step gives out energy. Single points in PySCF, in a triple-zeta basis with diffuse functions (quadruple zeta for CCSD(T)), on ωB97X-D3(BJ) structures, with a shared spin–orbit shift and, unless the value is vertical, zero-point energy. A member may never have been made. Each ion has the lowest form that any start reached. Other isomers weren't searched for, and may lie lower. Thresholds of attachment aren't checked against measurements."], "members": [{"member": "e⁻ + TiFCl3 → TiCl3 + F⁻", "ωB97M-V": 1.93, "PBE0-D3(BJ)": 2.1, "r²SCAN-D4": 2.48, "B2GP-PLYP-D3(BJ)": 2.19, "CCSD(T)": 2.24}, {"member": "e⁻ + ZrFCl3 → ZrCl3 + F⁻", "ωB97M-V": 3.14, "PBE0-D3(BJ)": 3.15, "r²SCAN-D4": 3.24, "B2GP-PLYP-D3(BJ)": 3.14, "CCSD(T)": 3.18}, {"member": "e⁻ + HfFCl3 → HfCl3 + F⁻", "ωB97M-V": 3.52, "PBE0-D3(BJ)": 3.49, "r²SCAN-D4": 3.58, "B2GP-PLYP-D3(BJ)": 3.5, "CCSD(T)": 3.52}, {"member": "e⁻ + NbFCl3 → NbCl3 + F⁻", "ωB97M-V": 2.21, "PBE0-D3(BJ)": 2.26, "r²SCAN-D4": 2.41, "B2GP-PLYP-D3(BJ)": 2.24, "CCSD(T)": 2.23}, {"member": "e⁻ + TaFCl3 → TaCl3 + F⁻", "note": "The methods disagree on the spin of TaCl3: the triplet is lower in PBE0-D3(BJ), by up to 0.03 eV. The relaxed TaCl3 is taken as the singlet in every method. In ωB97M-V, TaCl3 is a mixture of spins (⟨S²⟩ is 0.43, against 0.00 for a pure singlet), and no energy is corrected for that.", "ωB97M-V": 2.46, "PBE0-D3(BJ)": 2.6, "r²SCAN-D4": 2.68, "B2GP-PLYP-D3(BJ)": 2.51, "CCSD(T)": 2.46}, {"member": "e⁻ + MoFCl3 → MoCl3 + F⁻", "ωB97M-V": 1.24, "PBE0-D3(BJ)": 1.34, "r²SCAN-D4": 1.58, "B2GP-PLYP-D3(BJ)": 1.3, "CCSD(T)": 1.24}, {"member": "e⁻ + WFCl3 → WCl3 + F⁻", "ωB97M-V": 1.74, "PBE0-D3(BJ)": 1.77, "r²SCAN-D4": 1.96, "B2GP-PLYP-D3(BJ)": 1.75, "CCSD(T)": 1.66}, {"member": "e⁻ + RuFCl3 → RuCl3 + F⁻", "note": "The methods disagree on the spin of RuFCl3: the quintet is lower in PBE0-D3(BJ) and r²SCAN-D4, by up to 0.18 eV. The relaxed RuFCl3 is taken as the singlet in every method.", "ωB97M-V": -0.1, "PBE0-D3(BJ)": -0.1, "r²SCAN-D4": 0.08, "B2GP-PLYP-D3(BJ)": -0.06, "CCSD(T)": -0.16}, {"member": "e⁻ + IrFCl3 → IrCl3 + F⁻", "ωB97M-V": -0.29, "PBE0-D3(BJ)": -0.06, "r²SCAN-D4": 0.29, "B2GP-PLYP-D3(BJ)": -0.24, "CCSD(T)": -0.25}, {"member": "e⁻ + CFCl3 → CCl3 + F⁻", "ωB97M-V": 1.2, "PBE0-D3(BJ)": 1.1, "r²SCAN-D4": 1.06, "B2GP-PLYP-D3(BJ)": 1.02, "CCSD(T)": 1.16}, {"member": "e⁻ + SiFCl3 → SiCl3 + F⁻", "ωB97M-V": 3.3, "PBE0-D3(BJ)": 3.11, "r²SCAN-D4": 3.14, "B2GP-PLYP-D3(BJ)": 3.18, "CCSD(T)": 3.33}, {"member": "e⁻ + GeFCl3 → GeCl3 + F⁻", "ωB97M-V": 1.73, "PBE0-D3(BJ)": 1.68, "r²SCAN-D4": 1.7, "B2GP-PLYP-D3(BJ)": 1.73, "CCSD(T)": 1.87}, {"member": "e⁻ + SnFCl3 → SnCl3 + F⁻", "ωB97M-V": 1.26, "PBE0-D3(BJ)": 1.2, "r²SCAN-D4": 1.24, "B2GP-PLYP-D3(BJ)": 1.18, "CCSD(T)": 1.36}], "agreement": {"margin": 0.05, "all methods": {"on_each_member's_sign": {"agree": 11, "disagree": 2}, "on_each_pair's_order": {"agree": 72, "disagree": 5, "too_close_to_tell": 1}}, "PBE0-D3(BJ) against ωB97M-V": {"on_each_member's_sign": {"agree": 13, "disagree": 0}, "on_each_pair's_order": {"agree": 73, "disagree": 0, "too_close_to_tell": 5}, "mean_difference": 0.0231, "mean_absolute_difference_as_percent_of_the_mean_size": 4.8, "mean_absolute_difference_in_changes_between_members_as_percent_of_their_mean_size": 9.9}, "r²SCAN-D4 against ωB97M-V": {"on_each_member's_sign": {"agree": 11, "disagree": 2}, "on_each_pair's_order": {"agree": 72, "disagree": 3, "too_close_to_tell": 3}, "mean_difference": 0.162, "mean_absolute_difference_as_percent_of_the_mean_size": 11.6, "mean_absolute_difference_in_changes_between_members_as_percent_of_their_mean_size": 19.7}, "B2GP-PLYP-D3(BJ) against ωB97M-V": {"on_each_member's_sign": {"agree": 13, "disagree": 0}, "on_each_pair's_order": {"agree": 73, "disagree": 0, "too_close_to_tell": 5}, "mean_difference": 0.00769, "mean_absolute_difference_as_percent_of_the_mean_size": 3.7, "mean_absolute_difference_in_changes_between_members_as_percent_of_their_mean_size": 8.2}, "CCSD(T) against ωB97M-V": {"on_each_member's_sign": {"agree": 13, "disagree": 0}, "on_each_pair's_order": {"agree": 74, "disagree": 0, "too_close_to_tell": 4}, "mean_difference": 0.0385, "mean_absolute_difference_as_percent_of_the_mean_size": 3.6, "mean_absolute_difference_in_changes_between_members_as_percent_of_their_mean_size": 7.7}}}, {"quantity": "the threshold at 0 K of dissociative ionisation, in eV", "methods_and_checks": ["A threshold is the least energy that an electron has to bring for the parts at rest, with no barrier or resonance calculated, and a negative one means that the step gives out energy. Single points in PySCF, in a triple-zeta basis with diffuse functions (quadruple zeta for CCSD(T)), on ωB97X-D3(BJ) structures, with a shared spin–orbit shift and, unless the value is vertical, zero-point energy. A member may never have been made. Each ion has the lowest form that any start reached. Other isomers weren't searched for, and may lie lower. The check that follows covers only the members that are marked as within it. On 16 measured thresholds of dissociative ionisation (of halomethanes, three hydrides and three carbonyls), ωB97M-V is off by a mean of 0.25 eV (2.1%), which passes the limit of 3% that was set beforehand, as do its trends."], "members": [{"member": "e⁻ + TiFCl3 → TiCl3⁺ + F + 2 e⁻", "ωB97M-V": 14.44, "PBE0-D3(BJ)": 14.3, "r²SCAN-D4": 14.44, "B2GP-PLYP-D3(BJ)": 14.3, "CCSD(T)": 14.44}, {"member": "e⁻ + ZrFCl3 → ZrCl3⁺ + F + 2 e⁻", "ωB97M-V": 14.36, "PBE0-D3(BJ)": 14.18, "r²SCAN-D4": 14.3, "B2GP-PLYP-D3(BJ)": 14.33, "CCSD(T)": 14.41}, {"member": "e⁻ + HfFCl3 → HfCl3⁺ + F + 2 e⁻", "ωB97M-V": 14.63, "PBE0-D3(BJ)": 14.46, "r²SCAN-D4": 14.64, "B2GP-PLYP-D3(BJ)": 14.61, "CCSD(T)": 14.66}, {"member": "e⁻ + NbFCl3 → NbCl3⁺ + F + 2 e⁻", "ωB97M-V": 13.65, "PBE0-D3(BJ)": 13.49, "r²SCAN-D4": 13.56, "B2GP-PLYP-D3(BJ)": 13.5, "CCSD(T)": 13.56}, {"member": "e⁻ + TaFCl3 → TaCl3⁺ + F + 2 e⁻", "ωB97M-V": 13.49, "PBE0-D3(BJ)": 13.33, "r²SCAN-D4": 13.45, "B2GP-PLYP-D3(BJ)": 13.36, "CCSD(T)": 13.39}, {"member": "e⁻ + MoFCl3 → MoCl3⁺ + F + 2 e⁻", "ωB97M-V": 13.68, "PBE0-D3(BJ)": 13.53, "r²SCAN-D4": 13.64, "B2GP-PLYP-D3(BJ)": 13.51, "CCSD(T)": 13.56}, {"member": "e⁻ + WFCl3 → WCl3⁺ + F + 2 e⁻", "note": "The singlet of WCl3⁺ lies too close to its triplet to be sure of its spin.", "ωB97M-V": 13.39, "PBE0-D3(BJ)": 13.21, "r²SCAN-D4": 13.32, "B2GP-PLYP-D3(BJ)": 13.24, "CCSD(T)": 13.26}, {"member": "e⁻ + RuFCl3 → RuCl3⁺ + F + 2 e⁻", "note": "The methods disagree on the spin of RuFCl3: the quintet is lower in PBE0-D3(BJ) and r²SCAN-D4, by up to 0.18 eV. The relaxed RuFCl3 is taken as the singlet in every method.", "ωB97M-V": 12.93, "PBE0-D3(BJ)": 12.61, "r²SCAN-D4": 12.62, "B2GP-PLYP-D3(BJ)": 12.59, "CCSD(T)": 12.69}, {"member": "e⁻ + IrFCl3 → IrCl3⁺ + F + 2 e⁻", "note": "The quartet of IrCl3⁺ lies too close to its doublet to be sure of its spin.", "ωB97M-V": 12.63, "PBE0-D3(BJ)": 12.55, "r²SCAN-D4": 12.77, "B2GP-PLYP-D3(BJ)": 12.38, "CCSD(T)": 12.53}, {"member": "e⁻ + SiFCl3 → SiCl3⁺ + F + 2 e⁻", "ωB97M-V": 14.39, "PBE0-D3(BJ)": 14.28, "r²SCAN-D4": 14.41, "B2GP-PLYP-D3(BJ)": 14.37, "CCSD(T)": 14.5}, {"member": "e⁻ + GeFCl3 → GeCl3⁺ + F + 2 e⁻", "ωB97M-V": 13.55, "PBE0-D3(BJ)": 13.43, "r²SCAN-D4": 13.58, "B2GP-PLYP-D3(BJ)": 13.54, "CCSD(T)": 13.65}, {"member": "e⁻ + SnFCl3 → SnCl3⁺ + F + 2 e⁻", "ωB97M-V": 13.27, "PBE0-D3(BJ)": 13.11, "r²SCAN-D4": 13.3, "B2GP-PLYP-D3(BJ)": 13.22, "CCSD(T)": 13.35}], "agreement": {"margin": 0.05, "all methods": {"on_each_member's_sign": {"agree": 12, "disagree": 0}, "on_each_pair's_order": {"agree": 57, "disagree": 4, "too_close_to_tell": 5}}, "PBE0-D3(BJ) against ωB97M-V": {"on_each_member's_sign": {"agree": 12, "disagree": 0}, "on_each_pair's_order": {"agree": 63, "disagree": 0, "too_close_to_tell": 3}, "mean_difference": -0.161, "mean_absolute_difference_as_percent_of_the_mean_size": 1.2, "mean_absolute_difference_in_changes_between_members_as_percent_of_their_mean_size": 7.9}, "r²SCAN-D4 against ωB97M-V": {"on_each_member's_sign": {"agree": 12, "disagree": 0}, "on_each_pair's_order": {"agree": 60, "disagree": 1, "too_close_to_tell": 5}, "mean_difference": -0.0317, "mean_absolute_difference_as_percent_of_the_mean_size": 0.5, "mean_absolute_difference_in_changes_between_members_as_percent_of_their_mean_size": 15.0}, "B2GP-PLYP-D3(BJ) against ωB97M-V": {"on_each_member's_sign": {"agree": 12, "disagree": 0}, "on_each_pair's_order": {"agree": 59, "disagree": 0, "too_close_to_tell": 7}, "mean_difference": -0.122, "mean_absolute_difference_as_percent_of_the_mean_size": 0.9, "mean_absolute_difference_in_changes_between_members_as_percent_of_their_mean_size": 15.6}, "CCSD(T) against ωB97M-V": {"on_each_member's_sign": {"agree": 12, "disagree": 0}, "on_each_pair's_order": {"agree": 58, "disagree": 3, "too_close_to_tell": 5}, "mean_difference": -0.0342, "mean_absolute_difference_as_percent_of_the_mean_size": 0.7, "mean_absolute_difference_in_changes_between_members_as_percent_of_their_mean_size": 17.5}}}, {"quantity": "the threshold at 0 K of dissociative attachment, with the electron on what remains, in eV", "methods_and_checks": ["A threshold is the least energy that an electron has to bring for the parts at rest, with no barrier or resonance calculated, and a negative one means that the step gives out energy. Single points in PySCF, in a triple-zeta basis with diffuse functions (quadruple zeta for CCSD(T)), on ωB97X-D3(BJ) structures, with a shared spin–orbit shift and, unless the value is vertical, zero-point energy. A member may never have been made. Each ion has the lowest form that any start reached. Other isomers weren't searched for, and may lie lower. Thresholds of attachment aren't checked against measurements."], "members": [{"member": "e⁻ + TiFCl3 → TiCl3⁻ + F", "note": "ωB97M-V is 0.54 eV from CCSD(T) for this value, so the main value is unsure. CCSD(T) is unsure, since its triples move it by 0.95 eV for this value.", "ωB97M-V": 3.08, "PBE0-D3(BJ)": 3.29, "r²SCAN-D4": 3.93, "B2GP-PLYP-D3(BJ)": 3.54, "CCSD(T)": 3.63}, {"member": "e⁻ + ZrFCl3 → ZrCl3⁻ + F", "note": "The methods disagree on the spin of ZrCl3⁻: the triplet is lower in PBE0-D3(BJ), by up to 0.02 eV. The relaxed ZrCl3⁻ is taken as the singlet in every method. In the reference determinant of B2GP-PLYP-D3(BJ), ZrCl3⁻ is a mixture of spins (⟨S²⟩ is 0.62, against 0.00 for a pure singlet), which makes B2GP-PLYP-D3(BJ) less sure.", "ωB97M-V": 5.06, "PBE0-D3(BJ)": 5.08, "r²SCAN-D4": 5.25, "B2GP-PLYP-D3(BJ)": 5.2, "CCSD(T)": 5.07}, {"member": "e⁻ + HfFCl3 → HfCl3⁻ + F", "ωB97M-V": 5.52, "PBE0-D3(BJ)": 5.51, "r²SCAN-D4": 5.76, "B2GP-PLYP-D3(BJ)": 5.52, "CCSD(T)": 5.42}, {"member": "e⁻ + NbFCl3 → NbCl3⁻ + F", "ωB97M-V": 3.38, "PBE0-D3(BJ)": 3.37, "r²SCAN-D4": 3.68, "B2GP-PLYP-D3(BJ)": 3.54, "CCSD(T)": 3.46}, {"member": "e⁻ + TaFCl3 → TaCl3⁻ + F", "note": "The doublet of TaCl3⁻ lies too close to its quartet to be sure of its spin.", "ωB97M-V": 4.53, "PBE0-D3(BJ)": 4.4, "r²SCAN-D4": 4.68, "B2GP-PLYP-D3(BJ)": 4.62, "CCSD(T)": 4.5}, {"member": "e⁻ + MoFCl3 → MoCl3⁻ + F", "ωB97M-V": 2.06, "PBE0-D3(BJ)": 2.16, "r²SCAN-D4": 2.56, "B2GP-PLYP-D3(BJ)": 2.26, "CCSD(T)": 2.1}, {"member": "e⁻ + WFCl3 → WCl3⁻ + F", "ωB97M-V": 3.23, "PBE0-D3(BJ)": 3.2, "r²SCAN-D4": 3.52, "B2GP-PLYP-D3(BJ)": 3.36, "CCSD(T)": 3.15}, {"member": "e⁻ + RuFCl3 → RuCl3⁻ + F", "note": "The methods disagree on the spin of RuFCl3: the quintet is lower in PBE0-D3(BJ) and r²SCAN-D4, by up to 0.18 eV. The relaxed RuFCl3 is taken as the singlet in every method. CCSD(T) is unsure, since its triples move it by 0.82 eV for this value.", "ωB97M-V": -0.63, "PBE0-D3(BJ)": -0.46, "r²SCAN-D4": -0.01, "B2GP-PLYP-D3(BJ)": -0.37, "CCSD(T)": -0.64}, {"member": "e⁻ + IrFCl3 → IrCl3⁻ + F", "note": "The quartet of IrCl3⁻ lies too close to its doublet to be sure of its spin.", "ωB97M-V": -0.51, "PBE0-D3(BJ)": -0.11, "r²SCAN-D4": 0.48, "B2GP-PLYP-D3(BJ)": -0.25, "CCSD(T)": -0.36}, {"member": "e⁻ + SiFCl3 → SiCl3⁻ + F", "ωB97M-V": 3.61, "PBE0-D3(BJ)": 3.53, "r²SCAN-D4": 3.74, "B2GP-PLYP-D3(BJ)": 3.69, "CCSD(T)": 3.76}, {"member": "e⁻ + GeFCl3 → GeCl3⁻ + F", "ωB97M-V": 1.19, "PBE0-D3(BJ)": 1.16, "r²SCAN-D4": 1.27, "B2GP-PLYP-D3(BJ)": 1.27, "CCSD(T)": 1.37}, {"member": "e⁻ + SnFCl3 → SnCl3⁻ + F", "ωB97M-V": 0.51, "PBE0-D3(BJ)": 0.43, "r²SCAN-D4": 0.55, "B2GP-PLYP-D3(BJ)": 0.41, "CCSD(T)": 0.58}], "agreement": {"margin": 0.05, "all methods": {"on_each_member's_sign": {"agree": 10, "disagree": 1, "too_close_to_tell": 1}, "on_each_pair's_order": {"agree": 63, "disagree": 3}}, "PBE0-D3(BJ) against ωB97M-V": {"on_each_member's_sign": {"agree": 12, "disagree": 0}, "on_each_pair's_order": {"agree": 65, "disagree": 1}, "mean_difference": 0.0442, "mean_absolute_difference_as_percent_of_the_mean_size": 3.8, "mean_absolute_difference_in_changes_between_members_as_percent_of_their_mean_size": 6.8}, "r²SCAN-D4 against ωB97M-V": {"on_each_member's_sign": {"agree": 10, "disagree": 1, "too_close_to_tell": 1}, "on_each_pair's_order": {"agree": 63, "disagree": 3}, "mean_difference": 0.365, "mean_absolute_difference_as_percent_of_the_mean_size": 13.1, "mean_absolute_difference_in_changes_between_members_as_percent_of_their_mean_size": 14.1}, "B2GP-PLYP-D3(BJ) against ωB97M-V": {"on_each_member's_sign": {"agree": 12, "disagree": 0}, "on_each_pair's_order": {"agree": 64, "disagree": 1, "too_close_to_tell": 1}, "mean_difference": 0.147, "mean_absolute_difference_as_percent_of_the_mean_size": 5.9, "mean_absolute_difference_in_changes_between_members_as_percent_of_their_mean_size": 6.5}, "CCSD(T) against ωB97M-V": {"on_each_member's_sign": {"agree": 12, "disagree": 0}, "on_each_pair's_order": {"agree": 64, "disagree": 2}, "mean_difference": 0.0842, "mean_absolute_difference_as_percent_of_the_mean_size": 4.4, "mean_absolute_difference_in_changes_between_members_as_percent_of_their_mean_size": 7.3}}}]}